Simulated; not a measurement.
{"formula": "Rb2Pt(CN)4", "space_group": "Imma", "property": "point defect", "of": {"defect": "interstitial H"}, "method": {"name": "DD-RSH-CAM supercell at one k-point, with the atoms held where r²SCAN left them after a search in PBEsol, and corrected for its size", "program": "VASP 6.6.1, with our DFT code for the band gap and the permittivities, and pydefect 0.10.1 for the correction", "known_error": "Hydrogen's levels were 0.13 eV from measured ones on average in eight semiconductors, though in wide gaps it came out deep where a shallow state is also seen."}, "notes": ["Charges from +1 to −1 were calculated, in a supercell of 66 atoms whose images lie 11.2 Å apart. There, at one mean-value k-point, away from Γ, VASP relaxed 13 defect structures with PBEsol, and then, with r²SCAN, the best at each charge that the defect held. A relaxation stops, often at its first step in the second functional, once it is predicted to gain under 4 meV more in the first or 8 meV in the second, and that gain is counted. One that runs out of steps may have up to 50 meV left. The size correction (after Kumagai and Oba) uses a static permittivity of 4.6 to 5.6 by axis.", "Only its likeliest places were calculated, so a lower one may have been missed. Only the nearest neighbours are listed, so longer bonds may be left out.", "The remaining notes are on the crystal's structure and ground state.", "The gap in r²SCAN is typically 20 to 30% too narrow, by our tests.", "With spin–orbit coupling a gap in r²SCAN is usually too narrow, so it needn't be nearer the real one than the gap without."], "caution": "Some of these results are doubtful; see the notes after them.", "values": {"host_band_gap_eV": 5.88, "stable_charges": [1, 0, -1], "transition_levels": [{"charges": "+1/0", "above_valence_band_eV": 4.39, "below_conduction_band_eV": 1.49}, {"charges": "0/-1", "above_valence_band_eV": 4.85, "below_conduction_band_eV": 1.03}]}, "structure": {"cell": {"a": 7.435, "b": 11.167, "c": 11.184}, "sites": [["Rb", "4a", 0, 0, 0], ["Rb", "4e", 0, 0.25, 0.7221], ["Pt", "4c", 0.25, 0.25, 0.25], ["C", "8g", 0.25, 0.0727, 0.25], ["C", "8i", 0.2373, 0.25, 0.0733], ["N", "8g", 0.25, 0.5315, 0.25], ["N", "8i", 0.2206, 0.25, 0.9699]], "relaxed_in": "r²SCAN", "starting_structure": "a measured one from the Crystallography Open Database"}, "ground_state": {"method": "r²SCAN", "program": "our DFT code", "energy_above_hull_meV_per_atom": 0, "magnetic_order": "none"}, "notes_on_the_results": {"notes": ["VASP then ran DD-RSH-CAM on three of the defect's structures and on the perfect cell, with the atoms held. Those are the states that were stable in r²SCAN or might become so, and the hybrid hasn't tested any other charge. The valence-band top is the perfect cell's highest level, moved by r²SCAN's step from its k-point to the true top, and the gap of 5.9 eV is DD-RSH-CAM's by our DFT code. These values leave out spin–orbit coupling, which narrows the ground state's gap by 0.19 eV. DD-RSH-CAM's share of exact exchange falls from 100% at short range to 39% at long range, which is the inverse of the crystal's electronic permittivity, and is half way between at 0.4 Å. Where a band edge is made of d levels whose shell isn't full, DD-RSH-CAM's gap can be far too wide: by 1 to 3 eV in the monoxides from MnO to NiO (Liu et al., 2020, J. Phys.: Condens. Matter 32, 015502). In our tests it is 0.7 eV too wide in TiO₂, whose shell is empty, and in LiCoO₂, whose cobalt has no moment, it is 6.5 eV where HSE06 gives 4.2.", "As the Fermi level rises through the gap, the defect's charge goes from +1 to 0, then −1. (+1/0) lies 4.39 eV above the valence-band top and 1.49 eV below the conduction-band bottom. (0/−1) lies 4.85 eV above the valence-band top and 1.03 eV below the conduction-band bottom.", "Counting from the valence-band top, the study from r²SCAN's energies, in HSE06's gap of 3.5 eV, has (+1/0) at 2.14 eV; (0/−1) at 2.97 eV. That puts (+1/0) 1.34 eV and (0/−1) 0.51 eV below HSE06's conduction-band bottom.", "At a charge of +1, it has 2 N at 1.18 to 1.35 Å, and 2 N atoms have moved 0.7 to 0.8 Å towards it. At a charge of 0, with one unpaired electron and 55% of the atoms' spin on two Pt and one H, it has 2 Pt at 1.80 Å. At a charge of −1, it has 2 Pt at 1.84 Å.", "At a charge of +1, DD-RSH-CAM leaves a force of 0.7 eV/Å, net of any in the perfect cell, on an atom, so that state might gain up to some tenths of an eV by relaxing."]}, "run_times": {"this_property": ["Our DFT code, r²SCAN DFPT permittivity and Born charges with their ground state (22 atoms, 32 k-points, further k-points of its own for the field's response): 46 s on 16 vCPUs (AMD EPYC).", "Our DFT code, RPA@r²SCAN dielectric matrix at one q-point with its ground state (22 atoms, 3 k-points, 1,937 empty bands, 150 eV screening cutoff): 67 s on 16 vCPUs (AMD EPYC).", "Our DFT code, DD-RSH-CAM single point (22 atoms, 3×3×3 k-mesh): 86 s on 16 vCPUs (AMD EPYC).", "Our DFT code, DD-RSH-CAM's screened stand-in single point with band energies (22 atoms, 3×3×3 k-mesh, bands at 1 k-point): 98 s on 16 vCPUs (AMD EPYC).", "Our DFT code, HSE06 single point with band energies (22 atoms, 3×3×3 k-mesh, bands at 1 k-point): 1.8 min on 16 vCPUs (AMD EPYC).", "Our DFT code, r²SCAN single point with band energies (22 atoms, 45 k-points, bands at 4 k-points): 14 s on 4 vCPUs (AMD EPYC).", "Our DFT code, r²SCAN DFPT Γ-point phonons, permittivity and Born charges with their ground state (22 atoms, 32 k-points, further k-points of its own for the field's response): 7 s on one H100 GPU.", "pydefect, finite-size charge corrections, 16 runs: 2 to 3 s each on 4 vCPUs (AMD EPYC), summing to 35 s.", "Its runs, timed or not, include those on the perfect crystal, and the semilocal search for the defect's structures."]}}